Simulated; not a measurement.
{"formula": "C15H10ClFO", "space_group": "P-1", "property": "band gap", "method": {"name": "HSE06, without phonons or spin–orbit coupling, but for the values that name the coupling", "program": "dft", "known_error": ""}, "notes": ["Coordinates of k are in the reciprocal axes of the conventional cell."], "values": {"band_gap_eV": 2.95, "gap_type": "direct", "valence_top_at": "zone-boundary point k = (0.5, 0.5, 0)", "conduction_bottom_at": "zone-boundary point k = (0.5, 0.5, 0)", "least_direct_gap_eV": 2.95, "band_gap_with_spin_orbit_eV": 2.95}, "structure": {"cell": {"a": 5.838, "b": 7.377, "c": 13.299, "alpha": 82.2, "beta": 85.01, "gamma": 82.29}, "sites": [["C", "2i", 0.0092, 0.0245, 0.1652], ["C", "2i", 0.0697, 0.0961, 0.6603], ["C", "2i", 0.132, 0.0647, 0.7606], ["C", "2i", 0.1327, 0.958, 0.3667], ["C", "2i", 0.1966, 0.5771, 0.7291], ["C", "2i", 0.2152, 0.0816, 0.1899], ["C", "2i", 0.2385, 0.4888, 0.8259], ["C", "2i", 0.2734, 0.046, 0.2915], ["C", "2i", 0.3324, 0.2388, 0.0177], ["C", "2i", 0.3572, 0.582, 0.2281], ["C", "2i", 0.3792, 0.5801, 0.6556], ["C", "2i", 0.371, 0.1726, 0.1151], ["C", "2i", 0.3971, 0.4981, 0.3256], ["C", "2i", 0.4624, 0.4085, 0.8481], ["C", "2i", 0.4809, 0.6853, 0.0495], ["H", "2i", 0.0419, 0.9491, 0.9123], ["H", "2i", 0.0261, 0.6428, 0.71], ["H", "2i", 0.0966, 0.4859, 0.8842], ["H", "2i", 0.1805, 0.9302, 0.4445], ["H", "2i", 0.1666, 0.2362, 0.9873], ["H", "2i", 0.1853, 0.6451, 0.2095], ["H", "2i", 0.2884, 0.1123, 0.7797], ["H", "2i", 0.2608, 0.4949, 0.3864], ["H", "2i", 0.4316, 0.0893, 0.3119], ["H", "2i", 0.4618, 0.8108, 0.8595], ["O", "2i", 0.2802, 0.7016, 0.0241], ["Cl", "2i", 0.2487, 0.2065, 0.5677], ["F", "2i", 0.3363, 0.6618, 0.5609]], "relaxed_in": "r²SCAN+rVV10", "starting_structure": "a measured one from the Crystallography Open Database"}, "ground_state": {"method": "r²SCAN+rVV10", "program": "dft", "energy_above_hull_meV_per_atom": 231, "band_gap_eV": 2.26, "magnetic_order": "none"}, "notes_on_the_results": {"notes": ["The conduction bands are as low at the zone-boundary point k = (0.5, 0.5, 0.5), to within 0.01 eV.", "Spin–orbit coupling doesn't change the gap in r²SCAN on this structure, and so is taken not to change HSE06's."]}, "run_times": {"this_property": ["HSE06 single point with band energies (56 atoms, 18 k-points, bands at 6 k-points): 52 s on 32 vCPUs (Intel Xeon).", "r²SCAN single point, 2 runs (56 atoms): 11 s (18 k-points) and 25 s (80 k-points) on 16 vCPUs (Intel Xeon).", "r²SCAN single point with band energies, 3 runs (56 atoms, 18 k-points): from 20 s (bands at 15 k-points) to 29 s (bands at 82 k-points) on 16 vCPUs (Intel Xeon), summing to 71 s.", "r²SCAN+SOC single point with band energies (56 atoms, 18 k-points, with a search for the band edges over many further k-points): 31 s on 16 vCPUs (Intel Xeon).", "Together these used 65 vCPU-minutes.", "Of these, the runs added for a study of the band edges with spin–orbit coupling (methods run: r²SCAN, r²SCAN+SOC) used 37 vCPU-minutes.", "A calculation may also rest on runs that weren't added for it."]}}